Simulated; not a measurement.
{"formula": "Cm2SeF4", "space_group": "R-3m", "property": "altermagnetism and spin splitting", "method": {"name": "r²SCAN", "program": "dft", "known_error": "Its classing of a given order agreed with a second analysis for all 137 antiferromagnets in our tests, so it is as sure as the calculated order and structure."}, "notes": ["The values leave out spin–orbit coupling.", "The remaining notes are on the crystal's structure and ground state.", "Nearly all the compounds of Cm from which the hull is built are copies of like elements' compounds, so a missing competing phase is likelier than usual.", "The gap of a halide in r²SCAN is typically 25 to 35% too narrow, by our tests.", "With spin–orbit coupling a gap in r²SCAN is usually too narrow, so it needn't be nearer the real one than the gap without.", "r²SCAN can choose the wrong magnetic order, or give one to a crystal that really has none."], "values": {"is_altermagnet": false, "largest_spin_moment_within_a_sphere_μB": 6.46}, "structure": {"cell": {"a": 4.089, "c": 22.729}, "sites": [["Cm", "6c", 0, 0, 0.2434], ["Se", "3a", 0, 0, 0], ["F", "6c", 0, 0, 0.1397], ["F", "6c", 0, 0, 0.4317]], "relaxed_in": "r²SCAN", "starting_structure": "a calculated one, made by putting other elements into a structure from the Materials Project or the Crystallography Open Database, with its cell estimated from like compounds, by learned potentials and a fit to DFT's volumes"}, "ground_state": {"method": "r²SCAN", "program": "dft", "energy_above_hull_meV_per_atom": 0, "magnetic_order": "antiferromagnetic"}, "notes_on_the_results": {"notes": ["In the calculated order, spins are parallel out to 4.21 Å, and opposed in all of the Cm–Cm pairs at 4.72 Å and in none at 5.87 Å. The real crystal's pattern can be another.", "It isn't an altermagnet, since a translation takes one spin's atoms to the other's, which makes the two spins' bands the same at every k-point. None of the orders that were searched is one."]}}